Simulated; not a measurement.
{"formula": "C3H5N5O2", "space_group": "C2/c", "property": "orbital make-up of the electronic states", "method": {"name": "r²SCAN+rVV10, with Löwdin's projections of the states", "program": "our DFT code", "known_error": "In our tests on 61 crystals, our DFT code and VASP agreed within 0.05 eV on a centre and 1 point on a share nine times in ten, but another choice of orbitals often changes a share by 10 to 60% of itself, and typically moves a centre by 0.1 eV, or by 0.3 for an early metal's d and 0.7 for a metal's p."}, "notes": ["Our DFT code projects the states on free atoms' orbitals, made orthogonal by Löwdin's method, and our own script averages over energy, so counts and shares are approximate.", "A shell's centre is the mean energy of the middle 80% of its filled states, over all its element's atoms, and its marks are the means around their 10% and 90% points. Its count includes its share of the bonds, so a formally empty shell has one too.", "Energies are from the valence-band top, and states are counted down to −12 eV. A shell may have gaps between its marks, so its centre is a mean and needn't be a level. Weight in a distant band can pull a mark far out, and the centre too.", "The shares of the highest filled and the lowest empty state are means over any states that are degenerate with them. Those within 0.3 eV can differ, since a flatter band nearby can outweigh that state.", "The rest of the states lies in shells that aren't named, such as most elements' outer s, or in no orbital, as between the atoms.", "The remaining notes are on the crystal's structure and ground state.", "In a crystal of molecules, the gap in r²SCAN+rVV10 was typically 35 to 45% narrower than by G₀W₀ in our tests."], "caution": "Some of these results are doubtful; see the notes after them.", "structure": {"cell": {"a": 18.918, "b": 3.853, "c": 15.124, "beta": 92.86}, "sites": [["C", "8f", 0.0833, 0.2275, 0.445], ["C", "8f", 0.1461, 0.2106, 0.7212], ["C", "8f", 0.1839, 0.3383, 0.6413], ["H", "8f", 0.0146, 0.3907, 0.0957], ["H", "8f", 0.0297, 0.1383, 0.3296], ["H", "8f", 0.1596, 0.1949, 0.8488], ["H", "8f", 0.1883, 0.3802, 0.1434], ["H", "8f", 0.2373, 0.2309, 0.6437], ["O", "8f", 0.0945, 0.0228, 0.7168], ["O", "8f", 0.1791, 0.3218, 0.7943], ["N", "8f", 0.0316, 0.2923, 0.3837], ["N", "8f", 0.0887, 0.3668, 0.5262], ["N", "8f", 0.1403, 0.0222, 0.4311], ["N", "8f", 0.1503, 0.2367, 0.5579], ["N", "8f", 0.1819, 0.0341, 0.5033]], "relaxed_in": "r²SCAN+rVV10", "starting_structure": "a measured one from the Crystallography Open Database"}, "values": {"filled_shells": {"C 2p": {"electrons_per_atom": 2.2, "centre_eV": -6.46, "lower_mark_eV": -10.2, "upper_mark_eV": -3.1}, "H 1s": {"electrons_per_atom": 0.5, "centre_eV": -7.03, "lower_mark_eV": -10.4, "upper_mark_eV": -4.2}, "O 2p": {"electrons_per_atom": 4.6, "centre_eV": -4.22, "lower_mark_eV": -8.4, "upper_mark_eV": -1.4}, "N 2p": {"electrons_per_atom": 3.4, "centre_eV": -5.09, "lower_mark_eV": -10.5, "upper_mark_eV": -1.0}}, "shares_within_0.3_eV_of_the_valence_band_top_percent": {"N 2p": 91, "C 2p": 4, "O 2p": 2, "H 1s": 1, "the rest": 3}, "shares_within_0.3_eV_of_the_conduction_band_bottom_percent": {"N 2p": 91, "H 1s": 2, "C 2p": 2, "O 2p": 1, "the rest": 5}, "shares_of_the_highest_filled_state_percent": {"N 2p": 92, "C 2p": 4, "O 2p": 1, "H 1s": 1, "the rest": 2}, "shares_of_the_lowest_empty_state_percent": {"N 2p": 92, "H 1s": 2, "C 2p": 1, "the rest": 5}}, "ground_state": {"method": "r²SCAN+rVV10", "program": "our DFT code", "energy_above_hull_meV_per_atom": 235, "magnetic_order": "none"}, "notes_on_the_results": {"notes": ["What a shell has below the lowest energy that is counted, as in the 2s bands of N, O and F, is left out, so its count can be short. That limit may run through a band here, so the marks and centres of C 2p, H 1s and N 2p may depend on it.", "The remaining notes are on the crystal's structure and ground state.", "Its volume ends 9% smaller and its cell's b ends 13% shorter than in the measured structure from which it began. The calculation leaves out thermal and zero-point expansion."]}, "run_times": {"this_property": ["Our DFT code, r²SCAN+rVV10 single point with density of states (60 atoms, 147 k-points, 900-point k-mesh for the density of states): 6.3 min on 16 vCPUs (Intel Xeon)."]}}